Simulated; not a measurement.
{"formula": "CaFeSi2O6", "space_group": "C2/c", "property": "the elastic constants, and the bulk, shear and Young's moduli", "method": {"name": "small strains, starting from the crystal as relaxed in LAK", "program": "VASP 6.6.1", "run_in": "LAK", "as_run": ["VASP strained the relaxed crystal, in LAK."], "by_quantity": ["bulk modulus: LAK, Hill's mean"], "in_general": "The cell is strained slightly along each independent direction, its atoms are relaxed, and the elastic constants are read from the stresses, in the ground state's own method and magnetic order. The moduli are Hill's means for a dense polycrystal at 0 K. They say how a perfect crystal gives at first, and nothing of when it yields or breaks. Our DFT code, VASP or ABINIT gives the forces and stresses, and our own scripts fit the constants to them. Outside our DFT code they also relax the atoms, and they correct VASP's stress for its cutoff."}, "notes": ["VASP strained the relaxed crystal, in LAK."], "values": {"bulk_modulus_in_GPa": 122, "shear_modulus_in_GPa": 56, "Young's_modulus_in_GPa": 146}, "structure": {"cell": {"a": 9.891, "b": 9.037, "c": 5.251, "beta": 104.23}, "sites": [["Ca", "4e", 0, 0.1988, 0.25], ["Fe", "4e", 0, 0.5902, 0.25], ["Si", "8f", 0.2115, 0.0929, 0.7663], ["O", "8f", 0.1214, 0.4079, 0.156], ["O", "8f", 0.135, 0.2454, 0.6757], ["O", "8f", 0.1501, 0.0203, 0.008]], "relaxed_in": "LAK", "starting_structure": "a measured one from the Crystallography Open Database"}, "notes_on_the_results": {"notes": ["Elastic constants in GPa (atoms relaxed under strains of about 1%, x along a and y in the plane of a and b): C₁₁ = 224, C₁₂ = 93.7, C₁₃ = 70.2, C₂₂ = 182, C₂₃ = 70.5, C₃₃ = 265, C₄₄ = 66.5, C₅₅ = 46.3, C₆₆ = 39.9, C₁₅ = 17.8, C₂₅ = 13.5, C₃₅ = 26.9, C₄₆ = −8.7.", "A polycrystal, by Hill's mean: bulk modulus 122 GPa, shear modulus 56.3 GPa, Young's modulus 146 GPa, Poisson's ratio 0.30."]}, "run_times": {"this_calculation": ["The learned potential PET-OMat, finite-difference Hessian to precondition DFT's relaxation, 9 runs (20 atoms): 13 to 16 s each on 4 vCPUs (AMD EPYC), summing to 2.1 min.", "VASP, LAK relaxation in a fixed cell for the elastic constants, 12 runs (20 atoms, 252 k-points, spin-polarised): from 28 min (4 steps) to 4.7 h (14 steps) on 32 vCPUs, summing to 18 h.", "VASP, LAK single point for the elastic constants (20 atoms, 252 k-points, spin-polarised): 18 min on 16 vCPUs (Intel Xeon).", "Together these used 592 vCPU-hours."]}}